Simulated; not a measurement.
{"formula": "CaMgMo2O8", "space_group": "I-4m2", "property": "band gap under pressure", "method": {"name": "r²SCAN, from cells of slightly less and more volume with the shape and atoms relaxed, at 0 K", "program": "dft", "known_error": "In our tests of r²SCAN on nine mostly stiff crystals without moments, the gap's dE/d ln V was on average 1.0 eV from the measured one and its dE/dP 7 meV per GPa, though a soft crystal's error per GPa can be many times that."}, "notes": ["The remaining notes are on the crystal's structure and ground state.", "In a wide-gap oxide of Ti, V, Nb, Ta, Mo or W, the gap in r²SCAN is typically 0 to 15% below the measured edge of absorption, by our tests."], "caution": "Some of these results are doubtful; see the notes after them.", "values": {"gap_slope_with_pressure_meV_per_GPa": -3.2, "gap_slope_with_log_volume_eV": 0.28, "least_direct_gap_slope_with_log_volume_eV": 0.28, "hydrostatic_bulk_modulus_GPa": 89.1}, "structure": {"cell": {"a": 7.093, "c": 6.541}, "sites": [["Ca", "2a", 0, 0, 0], ["Mg", "2c", 0, 0.5, 0.25], ["Mo", "2b", 0, 0, 0.5], ["Mo", "2d", 0, 0.5, 0.75], ["O", "8i", 0.2006, 0, 0.6622], ["O", "8i", 0.308, 0, 0.0804]], "relaxed_in": "r²SCAN", "starting_structure": "a calculated one from the Alexandria database"}, "ground_state": {"method": "r²SCAN", "program": "dft", "energy_above_hull_meV_per_atom": 102, "band_gap_eV": 4.16, "magnetic_order": "none"}, "notes_on_the_results": {"notes": ["With 2% less and more volume (steps of 0.02 in ln V), and the shape and atoms relaxed, the pressure changes by +1.87 and −1.69 GPa, which is a bulk modulus of 89.1 GPa. Each 1% of volume changes a by 0.32% and c by 0.37%.", "The r²SCAN gap changes by −8 meV when squeezed and by +4 meV when stretched, so dE/d ln V is 0.28 eV and dE/dP is −3.2 meV per GPa. The two sides differ, so that slope is rough.", "The gap stays direct, so the least direct gap has nearly the same slope.", "A small strain leads to a lower energy, so the structure may be unstable, and these results are for it with its symmetry kept.", "A slope of under 1 eV in the volume is within the method's error, so even its sign is unsure."]}, "run_times": {"this_property": ["r²SCAN relaxation in a fixed cell, 5 runs (12 atoms, 256 k-points): from 6 s (1 step) to 11 s (4 steps) on 16 vCPUs (AMD EPYC), summing to 42 s.", "r²SCAN single point with band energies, 3 runs (12 atoms, 4×4×4 k-mesh, bands at 38 k-points): 11 to 12 s each on 4 vCPUs (AMD EPYC), summing to 34 s.", "Together these used 13 vCPU-minutes."]}}